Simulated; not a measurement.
{"formula": "Ti6CrRh5", "space_group": "Cmmm", "property": "Bader charges", "method": {"name": "r²SCAN, with Bader's analysis of the density", "program": "our DFT code", "known_error": "In our tests on over 100 crystals, our DFT code's and VASP's mean charges of an element differed by 0.01 e in the median, and by about 0.3 e at most, in perchlorates, where our DFT code's match a calculation with all the electrons."}, "notes": ["Sites are numbered by element in the order of the structure's list, and are given only where an element's atoms differ by 0.05 e or more.", "A Bader charge is not an oxidation state: in a salt it's usually smaller, and in an alloy it also counts how the atoms share the space.", "Our own script averages the atoms' charges, and gives any maximum of the density on a bond between two like atoms of a non-metal or metalloid to those atoms.", "Electrons between the atoms, as in an electride, count as an atom's unless the density has a maximum there.", "The remaining notes are on the crystal's structure and ground state.", "r²SCAN puts the magnetic metals Cr, Fe and Co too low in energy beside many of their compounds, so one that has been made can seem unstable, most of all where that element is among its competing phases."], "values": {"mean_charges_e": {"Ti": 1.38, "Cr": -0.54, "Rh": -1.55}, "charges_of_unlike_sites_e": {"Ti1": 1.35, "Ti2": 1.4, "Rh1": -1.62, "Rh2": -1.67, "Rh3": -1.39}, "mean_basin_volumes_Å3": {"Ti": 9.7, "Cr": 15.1, "Rh": 20.2}}, "structure": {"cell": {"a": 4.297, "b": 12.901, "c": 6.272}, "sites": [["Ti", "4k", 0, 0, 0.242], ["Ti", "8n", 0, 0.337, 0.2465], ["Cr", "2b", 0.5, 0, 0], ["Rh", "2c", 0.5, 0, 0.5], ["Rh", "4i", 0, 0.1681, 0], ["Rh", "4j", 0, 0.1673, 0.5]], "relaxed_in": "r²SCAN", "starting_structure": "a calculated one from the Alexandria database"}, "ground_state": {"method": "r²SCAN", "program": "our DFT code", "energy_above_hull_meV_per_atom": 11, "magnetic_order": "none"}, "run_times": {"this_property": ["Our DFT code, r²SCAN single point with Bader charges (12 atoms, 480 k-points): 53 s on 4 vCPUs (AMD EPYC)."]}}